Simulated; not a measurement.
{"reaction": "BH3 + HF → BH2F + H2", "what": "Exchange of H in borane with HF, in the gas", "about": "Each species is calculated as one uncharged molecule in vacuum, in its lowest form found, whatever its form in a real solid, liquid or vapour. Molecules are chosen to fill series, and some have never been made.", "series": ["Exchange of H in MH3 with HF, in the gas", "Exchange of X in BX3 with HF, in the gas", "Exchange of H in BH3 with a co-reactant, in the gas"], "method": {"program": "The DFT code, in Gaussian basis sets, with all electrons and scalar relativity (X2C).", "structures": "Shapes, conformers and spins were searched with the learned potential OrbMol-v2. The lowest few of each spin were then relaxed in PBE0-D3(BJ), which also gave the harmonic vibrations. That used x2c-TZVPPall on C and H, and the energies' basis on other atoms.", "energies": "Single points on those structures, each with a search for lower electronic states, in x2c-TZVPPall (quadruple zeta from K on) with added diffuse functions, and with no counterpoise correction. Open shells are unrestricted, and so is a singlet where that lowers it. Each species has the spin that is lowest in ωB97M-V, which is the main method. ωB97M(2) is a double hybrid.", "CCSD(T)": "On restricted Hartree–Fock orbitals, in x2c-TZVPPall, plus MP2's change on going to x2c-QZVPPall with added diffuse functions. Hf to Hg instead have cc-pwCVTZ-PP and cc-pwCVQZ-PP, with core potentials. The valence is correlated, with any shells just under it, and the rest is frozen. It isn't extrapolated to a complete basis.", "thermal_terms": "An ideal gas at 1 bar, of rigid rotors with PBE0-D3(BJ)'s unscaled harmonic vibrations. The entropy of modes under about 100 cm⁻¹ is damped by Grimme's formula. Only one conformer counts, so entropies and free energies of floppy molecules are rough. All the methods share these terms, and the spin–orbit shift.", "charges_and_bond_orders": "Intrinsic charges and spin populations come from the DFT code's own form of intrinsic atomic orbitals, and bond orders are Wiberg–Mayer indices in similar orbitals.", "spin_orbit_coupling": "Only degenerate radicals' first-order lowering is counted, from their PBE0 orbitals, or for a free atom from the DFT code's built-in PBE atom."}, "check_against_measurements": "On 30 measured exchange enthalpies (nearly all the mean, per ligand, of replacing all of a centre's halides, methyls or hydrides with HF or water), ωB97M-V is off by a mean of 5 kJ/mol (11%), and passes the marks that were set beforehand. Its changes between like molecules are 19% off, and 58 of the 58 clear ones have the right sign. The other methods' mean errors are PBE0-D3(BJ) 15% on 32, r²SCAN-D4 10% on 32, ωB97M(2) 9.7%, CCSD(T) 7.6%. Cases that the two ωB97M functionals were probably fitted to don't count for those.", "check_of_the_search": "Of 139 random reactions that were searched again, with 2.5 times the effort and other random starts, 0 of 263 species and 2 of 32 saddles came out over 4 kJ/mol lower. The largest fall in a barrier was 41 kJ/mol (13%). The reaction enthalpies moved by a mean of 0.1 kJ/mol (0.04%). That leaves out 1 whose repeat hadn't ended.", "products_less_reactants": {"enthalpy_at_298_K_kJ_per_mol": {"ωB97M-V": -136.0, "PBE0-D3(BJ)": -132.5, "r²SCAN-D4": -143.2, "ωB97M(2)": -135.4, "CCSD(T)": -134.2}, "agreement": "The 5 values agree on its sign. They span 11 kJ/mol, or 8% of ωB97M-V's.", "its_parts_kJ_per_mol": {"ωB97M-V electronic energy": -128.1, "spin–orbit shift": 0.0, "PBE0-D3(BJ) zero-point energy": -8.0, "heating to 298 K": 0.1}, "PBE0-D3(BJ)_entropy_at_298_K_J_per_mol_K": -9, "ωB97M-V_Gibbs_energy_at_1_bar_kJ_per_mol": {"298 K": -133, "500 K": -132, "700 K": -130}, "D3(BJ)_dispersion's_part_of_PBE0's_value_kJ_per_mol": -0.1}, "barrier": {"path": "One step, in the reactant's spin, in which one molecule of the co-reactant binds to the centre, and passes a hydrogen to the leaving ligand's donor atom. No other mechanism was searched, and one may be faster. Any complex of the two reactants isn't calculated here. Where a Lewis acid meets a base such as NH3 or H2O, the barrier from their complex can be higher by 100 kJ/mol or more.", "search": "It's the lowest found in 16 tries with the learned potential OrbMol-v2, refined in PBE0-D3(BJ). It was followed downhill to both sides in PBE0-D3(BJ) too.", "check_against_measurements": "This kind of step is unchecked, as the check had no such case. A check on 9 measured activation energies (of β-hydride elimination from alkyls of B, Al and Ga, and of the decay of SiH4, Si2H6 and GeH4) missed its marks, as only 5 gave a saddle in PBE0. With ωB97M-V added for such saddles, 9 of the same cases give one, and ωB97M-V is off by a mean of 10 kJ/mol (6.3%), and most on Si2H6, whose saddle lies under its products. Its changes between like molecules are 83% off, and too few are clear for a verdict.", "from_the_separate_reactants_to_the_saddle_without_tunnelling": {"enthalpy_at_298_K_kJ_per_mol": {"ωB97M-V": 34.4, "PBE0-D3(BJ)": 21.5, "r²SCAN-D4": 13.5, "ωB97M(2)": 39.4, "CCSD(T)": 46.3}, "agreement": "The 5 values agree on its sign. They span 33 kJ/mol, or 95% of ωB97M-V's.", "its_parts_kJ_per_mol": {"ωB97M-V electronic energy": 34.5, "spin–orbit shift": 0.0, "PBE0-D3(BJ) zero-point energy": 8.0, "heating to 298 K": -8.0}, "PBE0-D3(BJ)_entropy_at_298_K_J_per_mol_K": -123, "ωB97M-V_Gibbs_energy_at_1_bar_kJ_per_mol": {"298 K": 71, "500 K": 97, "700 K": 124}, "D3(BJ)_dispersion's_part_of_PBE0's_value_kJ_per_mol": -1.9}, "saddle_in_PBE0-D3(BJ)": {"imaginary_wavenumber_cm⁻¹": 1123, "breaking": [{"bond": "F–H", "length_Å": 1.132, "order": 0.35}, {"bond": "B–H", "length_Å": 1.3, "order": 0.69}], "forming": [{"bond": "H–H", "length_Å": 1.08, "order": 0.21}, {"bond": "B–F", "length_Å": 1.632, "order": 0.53}], "moving_hydrogen's_intrinsic_charge_e": 0.43, "centre's_intrinsic_charge_e": -0.11, "atoms_Å": "B 0.000 0.000 0.000; H 0.653 -0.609 -0.784; H 0.271 1.269 -0.079; H -0.130 -0.323 1.136; F -1.469 0.301 -0.644; H -0.728 1.139 -0.467"}}, "rates": {"method": "Transition-state theory for this one path, with no tunnelling or recrossing, for a free precursor molecule in 100 Pa of the co-reactant. It's capped where the step or its reverse would outrun the collisions of hard spheres 5 Å across. Where the two bind by over about 90 kJ/mol, most of the precursor can be held as their complex, and reacts more slowly than this. It's the forward rate alone, in the high-pressure limit, so a small molecule at a reactor's pressure can be far slower, and a surface far faster. The rates aren't checked against measurements, and an error of 10 kJ/mol changes one 8-fold at 300 °C. The methods share their entropies, whose error can be tenfold too, and isn't in the spread.", "200 °C": {"log10_of_the_rate_per_s": {"ωB97M-V": -0.3, "PBE0-D3(BJ)": 1.1, "r²SCAN-D4": 2.0, "ωB97M(2)": -0.9, "CCSD(T)": -1.6}, "spread_across_methods_in_powers_of_ten": 3.6, "in_ωB97M-V": {"set_by": "the saddle", "ΔH_kJ_per_mol": 32, "log10_of_the_prefactor_of_exp(−ΔH/RT)_per_s": 3.2}}, "300 °C": {"log10_of_the_rate_per_s": {"ωB97M-V": 0.4, "PBE0-D3(BJ)": 1.5, "r²SCAN-D4": 2.3, "ωB97M(2)": -0.1, "CCSD(T)": -0.7}, "spread_across_methods_in_powers_of_ten": 3.0, "in_ωB97M-V": {"set_by": "the saddle", "ΔH_kJ_per_mol": 31, "log10_of_the_prefactor_of_exp(−ΔH/RT)_per_s": 3.2}}, "400 °C": {"log10_of_the_rate_per_s": {"ωB97M-V": 0.8, "PBE0-D3(BJ)": 1.8, "r²SCAN-D4": 2.5, "ωB97M(2)": 0.4, "CCSD(T)": -0.1}, "spread_across_methods_in_powers_of_ten": 2.5, "in_ωB97M-V": {"set_by": "the saddle", "ΔH_kJ_per_mol": 31, "log10_of_the_prefactor_of_exp(−ΔH/RT)_per_s": 3.2}}}, "species": [{"species": "BH3", "name": "borane", "formula": "H3B", "spin": "singlet", "starts_relaxed": {"by the learned potential": 16, "by DFT, until clearly higher": 3}, "in_PBE0-D3(BJ)": {"bonds_to_the_centre": [{"ligand": "H", "count": 3, "distances_Å": {"B–H": 1.193}, "bond_order": 1.0, "relaxed_force_constant_N_per_m": 381, "ligand's_intrinsic_charge_e": 0.03}], "angles_degrees": {"H–B–H": [120]}, "centre's_charge_e": {"intrinsic": -0.08, "Bader": 1.89}, "dipole_moment_D": 0.0, "highest_filled_level_eV": -9.92, "orbital_gap_eV": 7.94, "zero_point_energy_kJ_per_mol": 68.6, "entropy_at_298_K_J_per_mol_K": 188, "strongest_harmonic_infrared_bands_[cm⁻¹,km/mol]": [[1148, 78], [1192, 23], [2695, 246]], "atoms_Å": "B 0.000 0.000 0.000; H 0.316 -0.720 -0.897; H -0.012 1.182 -0.160; H -0.305 -0.462 1.056"}}, {"species": "HF", "name": "hydrogen fluoride", "formula": "HF", "smiles": "F", "spin": "singlet"}, {"species": "BH2F", "name": "fluoroborane", "formula": "H2BF", "spin": "singlet", "starts_relaxed": {"by the learned potential": 16, "by DFT, until clearly higher": 3}, "in_PBE0-D3(BJ)": {"bonds_to_the_centre": [{"ligand": "H", "count": 2, "distances_Å": {"B–H": 1.197}, "bond_order": 0.97, "relaxed_force_constant_N_per_m": 375, "ligand's_intrinsic_charge_e": -0.01}, {"ligand": "F", "count": 1, "distances_Å": {"B–F": 1.317}, "bond_order": 1.07, "relaxed_force_constant_N_per_m": 700, "ligand's_intrinsic_charge_e": -0.33}], "angles_degrees": {"F–B–H": [118], "H–B–H": [124]}, "centre's_charge_e": {"intrinsic": 0.34, "Bader": 2.1}, "dipole_moment_D": 0.75, "highest_filled_level_eV": -9.34, "orbital_gap_eV": 8.09, "zero_point_energy_kJ_per_mol": 59.1, "entropy_at_298_K_J_per_mol_K": 223, "strongest_harmonic_infrared_bands_[cm⁻¹,km/mol]": [[1015, 52], [1078, 67], [1358, 176], [2573, 71], [2678, 174]], "atoms_Å": "B 0.000 0.000 0.000; H 0.313 -0.759 -0.870; H -0.028 1.190 -0.119; F -0.337 -0.509 1.167"}}, {"species": "H2", "name": "hydrogen", "formula": "H2", "smiles": "[H][H]", "spin": "singlet"}], "run_times": ["search over shapes, conformers and spins, with the learned potential OrbMol-v2, 4 runs (2 to 4 atoms): 10 to 13 s each on 4 vCPUs (AMD EPYC, Intel Xeon).", "PBE0-D3(BJ) relaxations and vibrations, in the DFT code, 4 runs (2 to 4 atoms): 3 to 18 s each on 4 vCPUs (AMD EPYC).", "single points in four functionals, with PBE0's charges and bond orders, in the DFT code, 5 runs (2 to 6 atoms): 9 to 27 s each on 4 vCPUs (AMD EPYC).", "CCSD(T) in a triple-zeta basis, and MP2 in a quadruple-zeta one, in the DFT code, 5 runs (2 to 6 atoms): 3 to 11 s each on 4 vCPUs (AMD EPYC).", "search for the saddle point, with the learned potential OrbMol-v2 (6 atoms): 40 s on 4 vCPUs (AMD EPYC).", "PBE0-D3(BJ) saddle search and vibrations, in the DFT code (6 atoms): 49 s on 4 vCPUs (AMD EPYC)."]}